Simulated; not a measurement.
{"formula": "La3YSe6", "space_group": "P2_1/c", "property": "band gap", "method": {"name": "HSE06, without phonons or spin–orbit coupling, but for the values that name the coupling", "program": "dft", "known_error": "In our tests on 150 semiconductors to which it gave 1 to 4 eV, HSE06 missed the measured gap by 0.3 eV on average, and was up to about 1 eV too narrow in ionic ones."}, "notes": ["In our tests on 16 gaps under 4 eV, HSE06 with the coupling was 0.2 eV narrower than measured on average, and it can be 1 eV narrower in an ionic crystal.", "Coordinates of k are in the reciprocal axes of the conventional cell."], "caution": "The crystal's structure or ground state is in some doubt; see the notes after the results.", "values": {"band_gap_eV": 2.66, "gap_type": "indirect", "valence_top_at": "Γ", "conduction_bottom_at": "zone-boundary point k = (0.5, 0.5, −0.5)", "least_direct_gap_eV": 2.94, "least_direct_gap_at": "Γ", "band_gap_with_spin_orbit_eV": 2.58}, "structure": {"cell": {"a": 7.087, "b": 7.842, "c": 12.654, "beta": 122.93}, "sites": [["La", "2a", 0, 0, 0], ["La", "4e", 0.2933, 0.0987, 0.7528], ["Y", "2d", 0.5, 0, 0.5], ["Se", "4e", 0.102, 0.0615, 0.258], ["Se", "4e", 0.2563, 0.679, 0.0775], ["Se", "4e", 0.4114, 0.188, 0.0766]], "relaxed_in": "r²SCAN+rVV10", "starting_structure": "a calculated one from the Alexandria database"}, "ground_state": {"method": "r²SCAN+rVV10", "program": "dft", "energy_above_hull_meV_per_atom": 76, "band_gap_eV": 2.24, "magnetic_order": "none"}, "notes_on_the_results": {"notes": ["The gap with spin–orbit coupling is HSE06's, less the 0.08 eV that the coupling takes from the gap in r²SCAN on this structure.", "The remaining notes are on the crystal's structure and ground state.", "The crystal lies 76 meV per atom above another structure of this formula, one built by analogy with a form of La₃LuSe₆, in space group Pnnm."]}, "run_times": {"this_property": ["HSE06 single point with band energies (20 atoms, 24 k-points, bands at 4 k-points): 60 s on 32 vCPUs (Intel Xeon).", "r²SCAN single point (20 atoms, 24 k-points): 26 s on 4 vCPUs (Intel Xeon).", "r²SCAN single point (20 atoms, 72 k-points): 17 s on 16 vCPUs (Intel Xeon).", "r²SCAN single point with band energies, 2 runs (20 atoms, 24 k-points): 27 s (bands at 54 k-points) and 28 s (bands at 10 k-points) on 16 vCPUs (Intel Xeon).", "r²SCAN+SOC single point with band energies (20 atoms, 24 k-points, with a search for the band edges over many further k-points): 60 s on 16 vCPUs (Intel Xeon).", "Together these used 69 vCPU-minutes.", "Of these, the runs added for a study of the band edges with spin–orbit coupling (methods run: r²SCAN, r²SCAN+SOC) used 37 vCPU-minutes.", "A calculation may also rest on runs that weren't added for it."]}}